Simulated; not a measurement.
{"formula": "RaSeS2", "space_group": "P-42_1m", "property": "relaxed structure and formation energy", "method": {"name": "r²SCAN+rVV10", "program": "dft", "known_error": "On compounds with a large volume per atom in our tests, it missed measured formation enthalpies by 0.06 eV per atom and volumes by 1.7% on average."}, "notes": ["A learned potential took the relaxation's first steps, and DFT finished it. No distortion of lower symmetry was looked for, except any that an order of spins or orbitals brings, so the crystal may be unstable against one.", "The values with spin–orbit coupling rest on a further run, with no atom moved. All the others leave it out.", "The hull is built from a list of measured and predicted phases of these elements, in the same method. Most of those were relaxed by a learned potential and then loosely by DFT, which in a few left the potential's cell as it was.", "The formation energy is relative to bcc Ra, trigonal Se and orthorhombic S₈.", "Our list of phases has no other structure of this formula, so none was compared.", "Nearly all the compounds of Ra from which the hull is built are copies of like elements' compounds, so a missing competing phase is likelier than usual.", "Radium has no stable isotope, so this crystal is radioactive.", "The gap in r²SCAN+rVV10 is typically 20 to 30% too narrow, by our tests."], "values": {"formation_energy_eV_per_atom": -1.258, "energy_above_hull_meV_per_atom": 0, "cohesive_energy_eV_per_atom": 3.89, "band_gap_eV": 1.63, "gap_is_direct": true, "least_direct_gap_eV": 1.63, "density_g_per_cm3": 5.67, "volume_Å3_per_atom": 27.05, "magnetic_order": "none", "formation_energy_with_spin_orbit_eV_per_atom": -1.256, "band_gap_with_spin_orbit_eV": 1.59, "least_direct_gap_with_spin_orbit_eV": 1.59, "dimensions_of_bonding": 3, "is_polar": false, "nearest_neighbours_Å": {"Se–S": 2.23, "Ra–S": 3.33}, "neighbours": {"Ra": "8 S (4 at 3.33 and 4 at 3.40 Å) and 4 Se at 3.68 Å", "Se": "2 S at 2.23 Å (112° apart) and 4 Ra at 3.68 Å", "S": "1 Se at 2.23 Å and 4 Ra (2 at 3.33 and 2 at 3.40 Å)"}, "lowest_mixture_of_other_formulas": [{"formula": "RaS3", "space_group": "P-42_1m", "share_of_atoms": 0.667, "formation_energy_eV_per_atom": -1.265, "structure_is_by_analogy": true}, {"formula": "RaSe3", "space_group": "P-42_1m", "share_of_atoms": 0.333, "formation_energy_eV_per_atom": -1.217, "structure_is_by_analogy": true}], "energy_above_that_mixture_meV_per_atom": -9}, "structure": {"cell": {"a": 7.181, "c": 4.197}, "sites": [["Ra", "2a", 0, 0, 0], ["Se", "2c", 0, 0.5, 0.1887], ["S", "4e", 0.1822, 0.6822, 0.4856]], "relaxed_in": "r²SCAN+rVV10", "before_relaxation": {"source": "a guess, made by putting other elements into another crystal's structure, with its cell estimated from like compounds, by learned potentials and a fit to DFT's volumes", "space_group": "P-42_1m", "cell": {"a": 7.178, "c": 4.344}, "sites": [["Ra", "2a", 0, 0, 0], ["Se", "2c", 0, 0.5, 0.1926], ["S", "4e", 0.1836, 0.6836, 0.4701]]}}, "notes_on_the_results": {"notes": ["Through its 8 S, Ra shares faces with 2 Ra, edges with 4 Ra, and corners with 8 Ra. That count leaves out Se.", "The relaxed crystal is itself among the listed phases, one built by analogy with a form of BaSeS₂.", "No moments survive from a start with parallel spins.", "The band gap is direct, at Γ."]}, "run_times": {"relaxation_and_ground_state": ["The learned potential PET-MAD, first guess at the structure, which DFT may not use (8 atoms): 13 s on 4 vCPUs (Intel Xeon).", "r²SCAN+rVV10 single point, 3 runs (8 atoms): from 26 s (180 k-points) to 56 s (48 k-points, spin-polarised) on 4 vCPUs (Intel Xeon), summing to 2.0 min.", "r²SCAN+rVV10 relaxation (8 atoms, 48 k-points, 5 steps): 2.0 min on 4 vCPUs (Intel Xeon).", "r²SCAN+rVV10 single point with band energies, 2 runs (8 atoms, 48 k-points): 39 s (bands at 3 k-points) and 61 s (bands at 47 k-points) on 4 vCPUs (Intel Xeon).", "r²SCAN+rVV10+SOC single point with band energies (8 atoms, 24 k-points, bands at 10 k-points): 2.5 min on 4 vCPUs (Intel Xeon).", "Together these used 33 vCPU-minutes."]}}